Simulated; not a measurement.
{"formula": "Li10N3Br", "space_group": "P-6m2", "property": "a calculation that gave no result", "of": {"calculation": "band gap's change with temperature"}, "method": {"name": "the non-adiabatic theory of Allen, Heine and Cardona, with r²SCAN's electrons and harmonic phonons from displaced atoms in a supercell", "program": "VASP 6.6.1, and our DFT code for the ground state and the response to a field"}, "notes": ["The remaining notes are on the crystal's structure and ground state.", "The gap in r²SCAN is typically 20 to 30% too narrow, by our tests."], "structure": {"cell": {"a": 7.363, "c": 3.846}, "sites": [["Li", "1a", 0, 0, 0], ["Li", "3j", 0.1653, 0.8347, 0], ["Li", "3j", 0.5547, 0.4453, 0], ["Li", "3k", 0.8415, 0.1585, 0.5], ["N", "3j", 0.8419, 0.1581, 0], ["Br", "1d", "1/3", "2/3", 0.5]], "relaxed_in": "r²SCAN", "starting_structure": "a calculated one from the Materials Project"}, "ground_state": {"method": "r²SCAN", "program": "our DFT code", "energy_above_hull_meV_per_atom": 0, "magnetic_order": "none"}, "notes_on_the_results": {"notes": ["In r²SCAN it has an imaginary phonon, of 1i meV, away from Γ, so there are no harmonic vibrations to average over. So soft a mode depends on the functional and the meshes, and needn't mean that the crystal distorts. That phonon's wave vector is (0.333, 0.333, 0), in the reciprocal axes of the cell that is given."]}, "run_times": {"this_calculation": ["Our DFT code, r²SCAN single point (14 atoms, 112 k-points): 6 s on 4 vCPUs (AMD EPYC).", "Our DFT code, r²SCAN DFPT permittivity and Born charges with their ground state (14 atoms, 112 k-points, further k-points of its own for the field's response): 11 s on 16 vCPUs (AMD EPYC).", "The learned potential PET-OMAD, relaxation, and quasi-harmonic phonons in supercells (14-atom unit cell): 96 s on 4 vCPUs (AMD EPYC).", "The learned potential PET-MAD, relaxation, and quasi-harmonic phonons in supercells (14-atom unit cell): 3.5 min on 4 vCPUs (AMD EPYC)."]}}